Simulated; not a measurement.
{"formula": "ZrFe5Al7", "space_group": "Imm2", "property": "magnetic moments under pressure", "method": {"name": "r²SCAN, from cells of slightly less and more volume with the shape and atoms relaxed, at 0 K", "program": "dft", "known_error": "In our tests of r²SCAN on three strongly magnetic metals, the net moment's fall with pressure was within 12% of the measured one in two of them, but three times too small in YFe₂, and in 29 crystals whose d ln m/d ln V was 1 or more, another meta-GGA found no magnetic order in half, and typically differed by a factor of two in the rest."}, "notes": ["The remaining notes are on the crystal's structure and ground state.", "r²SCAN can give a metal moments that are too large, or that the real one lacks, and can choose the wrong order."], "values": {"log_moment_slope_with_log_volume": 1.28, "hydrostatic_bulk_modulus_GPa": 129}, "structure": {"cell": {"a": 4.944, "b": 8.579, "c": 8.588}, "sites": [["Zr", "2a", 0, 0, 0], ["Fe", "2b", 0, 0.5, 0.2714], ["Fe", "8e", 0.2495, 0.2505, 0.7533], ["Al", "2a", 0, 0, 0.3429], ["Al", "2a", 0, 0, 0.6666], ["Al", "2b", 0, 0.5, 0.727], ["Al", "4d", 0, 0.2955, 0.4986], ["Al", "4d", 0, 0.3406, 0.0084]], "relaxed_in": "r²SCAN", "starting_structure": "a calculated one, made by putting other elements into a structure from the Materials Project or the Crystallography Open Database and relaxing it with the learned potential PET-OMat"}, "ground_state": {"method": "r²SCAN", "program": "dft", "energy_above_hull_meV_per_atom": 0, "magnetic_order": "ferromagnetic"}, "notes_on_the_results": {"notes": ["With 2% less and more volume (steps of 0.02 in ln V), and the shape and atoms relaxed, in the same magnetic order, the pressure changes by +2.70 and −2.45 GPa, which is a bulk modulus of 129 GPa. Each 1% of volume changes a by 0.34%, b by 0.31% and c by 0.35%.", "The integral of the spin density's size, which is 1.01 μB per atom, changes by −2.51% when squeezed and by +2.60% when stretched, so d ln m/d ln V is 1.28. The net moment changes by −0.219 and +0.236 μB per formula unit."]}, "run_times": {"this_property": ["r²SCAN relaxation in a fixed cell, 6 runs (13 atoms, 500 k-points, spin-polarised): from 26 s (2 steps) to 54 s (3 steps) on 16 vCPUs (AMD EPYC), summing to 4.1 min."]}}